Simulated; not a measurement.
{"formula": "Sc4Fe3Ga16", "space_group": "P4/mmm", "property": "orbital make-up of the electronic states", "method": {"name": "r²SCAN, with Löwdin's projections of the states", "program": "our DFT code", "known_error": "In our tests on 61 crystals, our DFT code and VASP agreed within 0.05 eV on a centre and 1 point on a share nine times in ten, but another choice of orbitals often changes a share by 10 to 60% of itself, and typically moves a centre by 0.1 eV, or by 0.3 for an early metal's d and 0.7 for a metal's p."}, "notes": ["Our DFT code projects the states on free atoms' orbitals, made orthogonal by Löwdin's method, and our own script averages over energy, so counts and shares are approximate.", "A shell's centre is the mean energy of the middle 80% of its filled states, over all its element's atoms, and its marks are the means around their 10% and 90% points. Its count includes its share of the bonds, so a formally empty shell has one too.", "Energies are from the Fermi level, and states are counted down to −12 eV, or −17 for Sc 3d, Ga 4s and Ga 4p. A shell may have gaps between its marks, so its centre is a mean and needn't be a level. Weight in a distant band can pull a mark far out, and the centre too.", "Densities of states are of both spins, and are converged to about 5%, except beside narrow peaks and in dips. Those at the Fermi level are averaged over about 0.1 eV, so beside a steep edge they take in its tail.", "The rest of the states lies in shells that aren't named, such as most elements' outer s, or in no orbital, as between the atoms. Most metals' empty p shells aren't projected on, so their neighbours' counts and shares take in part of that weight.", "The d shell of Sc is wide enough to take in part of the neighbours' states, so its weight in the filled states and at the Fermi level can be too high.", "The remaining notes are on the crystal's structure and ground state.", "r²SCAN puts the magnetic metals Cr, Fe and Co too low in energy beside many of their compounds, so one that has been made can seem unstable, most of all where that element is among its competing phases.", "r²SCAN can give a metal moments that are too large, or that the real one lacks, and can choose the wrong order."], "structure": {"cell": {"a": 5.883, "c": 10.828}, "sites": [["Sc", "4i", 0, 0.5, 0.1902], ["Fe", "1a", 0, 0, 0], ["Fe", "2e", 0, 0.5, 0.5], ["Ga", "2g", 0, 0, 0.218], ["Ga", "2h", 0.5, 0.5, 0.195], ["Ga", "4j", 0.2822, 0.2822, 0], ["Ga", "8r", 0.2507, 0.2507, 0.3784]], "relaxed_in": "r²SCAN", "starting_structure": "a calculated one from the Alexandria database"}, "values": {"filled_shells": {"Sc 3d": {"electrons_per_atom": 2.0, "centre_eV": -2.26, "lower_mark_eV": -6.3, "upper_mark_eV": -0.4}, "Fe 3d": {"electrons_per_atom": 6.9, "centre_eV": -2.37, "lower_mark_eV": -4.1, "upper_mark_eV": -0.7}, "Ga 4s": {"electrons_per_atom": 1.1, "centre_eV": -6.71, "lower_mark_eV": -10.3, "upper_mark_eV": -2.7}, "Ga 4p": {"electrons_per_atom": 2.2, "centre_eV": -3.81, "lower_mark_eV": -8.6, "upper_mark_eV": -1.0}}, "states_at_the_fermi_level_per_eV_per_atom": 0.33, "mean_states_per_eV_per_atom_in_ranges_from_the_fermi_level": {"−1.5 to 0 eV": 0.47, "−0.3 to 0 eV": 0.37, "0 to 0.3 eV": 0.3, "0 to 1.5 eV": 0.42}, "shares_at_the_fermi_level_percent": {"Fe 3d": 35, "Ga 4p": 34, "Sc 3d": 21, "Ga 4s": 6, "the rest": 4}, "states_at_the_fermi_level_per_eV_per_atom_of_its_element": {"Sc 3d": 0.4, "Fe 3d": 0.87, "Ga 4s": 0.03, "Ga 4p": 0.16}}, "ground_state": {"method": "r²SCAN", "program": "our DFT code", "energy_above_hull_meV_per_atom": 20, "magnetic_order": "antiferromagnetic"}, "notes_on_the_results": {"notes": ["Within 1.5 eV of the Fermi level the density of states, per eV and atom and averaged over about 0.1 eV, is highest (0.78) at −1.45 eV. Within 1.5 eV of the Fermi level it is lowest (0.29) at +0.10 eV."]}, "run_times": {"this_property": ["Our DFT code, r²SCAN single point with density of states (46 atoms, 108 k-points, 363-point k-mesh for the density of states, spin-polarised): 9.0 min on 16 vCPUs (AMD EPYC)."]}}